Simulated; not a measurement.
{"formula": "HfMo2O8", "space_group": "C2/c", "property": "relaxed structure and formation energy", "method": {"name": "r²SCAN", "program": "dft", "known_error": "On oxides and halides in our tests, it missed measured formation enthalpies by 0.07 eV per atom and volumes by 1% on average. Its competing phases and elements may have used one too. Put on one zero, their energies agreed within 0.13 meV per atom in nine of ten, but about one magnetic run in fifty ended in another state."}, "notes": ["A learned potential took the relaxation's first steps, and DFT finished it. No distortion of lower symmetry was looked for, except any that an order of spins or orbitals brings, so the crystal may be unstable against one.", "The values with spin–orbit coupling rest on a further run, with no atom moved. All the others leave it out.", "The hull is built from a list of measured and predicted phases of these elements, in the same method. Most of those were relaxed by a learned potential and then loosely by DFT, which in a few left the potential's cell as it was.", "In our tests the cohesive energies of 22 transition metals missed by 0.4 eV per atom on average, and a compound carries its elements' errors in proportion.", "A label such as O1 counts that element's sites, in the structure's order.", "The formation energy is relative to hcp Hf, bcc Mo and O₂ molecules.", "The relaxed crystal is itself among the listed phases, one from the Materials Project.", "In a wide-gap oxide of Ti, V, Nb, Ta, Mo or W, the gap in r²SCAN is typically 0 to 15% below the measured edge of absorption, by our tests."], "structure": {"cell": {"a": 11.453, "b": 7.882, "c": 7.444, "beta": 122.28}, "sites": [["Hf", "4e", 0, 0.0192, 0.25], ["Mo", "8f", 0.2179, 0.278, 0.7577], ["O", "8f", 0.0931, 0.1127, 0.58], ["O", "8f", 0.1333, 0.4629, 0.6639], ["O", "8f", 0.1451, 0.2034, 0.2873], ["O", "8f", 0.1534, 0.1644, 0.9381]], "relaxed_in": "r²SCAN", "before_relaxation": {"source": "a calculated one from the Materials Project", "space_group": "C2/c", "cell": {"a": 11.475, "b": 8.09, "c": 7.559, "beta": 122.31}, "sites": [["Hf", "4e", 0, 0.0205, 0.25], ["Mo", "8f", 0.2154, 0.2777, 0.7582], ["O", "8f", 0.0921, 0.1119, 0.5777], ["O", "8f", 0.1253, 0.4586, 0.6654], ["O", "8f", 0.1461, 0.1986, 0.2878], ["O", "8f", 0.1548, 0.1588, 0.9377]]}}, "values": {"formation_energy_eV_per_atom": -2.548, "energy_above_hull_meV_per_atom": 0, "cohesive_energy_eV_per_atom": 6.22, "band_gap_eV": 3.32, "gap_is_direct": false, "least_direct_gap_eV": 3.39, "density_g_per_cm3": 5.83, "volume_Å3_per_atom": 12.91, "magnetic_order": "none", "formation_energy_with_spin_orbit_eV_per_atom": -2.546, "band_gap_with_spin_orbit_eV": 3.32, "least_direct_gap_with_spin_orbit_eV": 3.39, "dimensions_of_bonding": 3, "is_polar": false, "nearest_neighbours_Å": {"Mo–O": 1.68, "Hf–O": 2.11}, "neighbours": {"Hf": "8 O at 2.11 to 2.29 Å [HfO₈ triangular dodecahedron]", "Mo": "5 O at 1.68 to 2.05 Å [distorted MoO₅ square pyramid]", "O1": "1 Mo at 1.86 Å and 2 Hf at 2.22 and 2.29 Å", "O2": "1 Mo at 1.68 Å", "O3": "1 Mo at 1.78 Å and 1 Hf at 2.11 Å (Mo–O–Hf 138°)", "O4": "2 Mo at 1.99 and 2.05 Å and 1 Hf at 2.12 Å"}, "shortest_distances_of_other_pairs_Å": {"Mo–Mo": 3.3, "Hf–Mo": 3.4, "Hf–Hf": 3.73}, "lowest_mixture_of_other_formulas": [{"formula": "MoO3", "space_group": "P2_1/c", "share_of_atoms": 0.727, "formation_energy_eV_per_atom": -2.069, "structure_is_from": "the Materials Project"}, {"formula": "HfO2", "space_group": "P2_1/c", "share_of_atoms": 0.273, "formation_energy_eV_per_atom": -3.802, "structure_is_from": "the Materials Project"}], "energy_above_that_mixture_meV_per_atom": -6}, "notes_on_the_results": {"notes": ["Through its 8 O, Hf shares edges with 2 Hf and 2 Mo, and corners with 6 Mo. Through its 5 O, Mo shares edges with 1 Hf and 1 Mo, and corners with 3 Hf.", "The MoO₃ in the mixture lies 28 meV per atom below a measured form, which is in space group Pnma (COD 9014987).", "Another structure of this formula, one from the Materials Project in space group P-31c, lies 3 meV per atom below the crystal, which counts as a tie, and its volume is about 24% larger.", "No moments survive from a start with parallel spins.", "The band gap is indirect, from a point near k = (0.12, 0, 0.37) to Γ. The least direct gap lies at a point near k = (0.09, 0, 0.02). Here k is in the reciprocal axes of the conventional cell."]}, "run_times": {"relaxation_and_ground_state": ["r²SCAN single point, 2 runs (22 atoms): 8 s (24 k-points) and 18 s (36 k-points, spin-polarised) on 4 vCPUs (AMD EPYC).", "r²SCAN single point (22 atoms, 144 k-points): 11 s on 16 vCPUs (AMD EPYC).", "r²SCAN relaxation (22 atoms, 36 k-points, 8 steps): 11 s on 16 vCPUs (AMD EPYC).", "r²SCAN single point with band energies, 3 runs (22 atoms, 36 k-points): from 6 s (bands at 25 k-points) to 8 s (bands at 69 k-points) on 16 vCPUs (AMD EPYC), summing to 21 s.", "r²SCAN+SOC single point with band energies (22 atoms, 24 k-points, bands at 13 k-points): 12 s on 16 vCPUs (AMD EPYC).", "Together these used 16 vCPU-minutes."]}}